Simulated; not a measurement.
{"formula": "LiTaO3", "space_group": "Pnma", "property": "Seebeck coefficient against doping and temperature", "of": {"carriers": "electrons"}, "method": {"name": "Boltzmann equation at a constant relaxation time, on r²SCAN's bands with spin–orbit coupling", "program": "The DFT code and BoltzTraP2 26.3.1", "known_error": "In our only tests with gaps over 1 eV in r²SCAN, on three oxides and TiCoSb, whose gaps reach 2.2 eV, it fell short of all 14 measured coefficients, typically by a third. Our checks add no k-points between the lines that a note describes, so a value can occasionally be off by several times what they show, above all where many bands cross near an edge, as in a supercell."}, "notes": ["Each mass is that of one parabolic band with as many electrons and the same conductivity or Seebeck coefficient.", "The values without an axis are for grains of all orientations side by side.", "While one sign of carrier conducts, the coefficient depends on how the relaxation time changes with energy, and not on its length. The second set of values has scattering in proportion to the density of states, which in doped crystals missed measurements by more, nearly always falling short, and sometimes had the wrong sign.", "The highest power factor is sought among the dopings of 10¹⁷ to 10²¹ per cm³ that give the coefficient the carriers' own sign, and leave the Fermi level within 0.5 eV of the gap.", "Doping only moves the Fermi level in the static crystal's bands, which is crude at 10²¹ per cm³. Phonon drag and polarons are left out, and whether the crystal can be so doped or so heated isn't calculated.", "The remaining notes are on the crystal's structure and ground state.", "In a wide-gap oxide of Ti, V, Nb, Ta, Mo or W, the gap in r²SCAN is typically 0 to 15% below the measured edge of absorption, by our tests."], "structure": {"cell": {"a": 5.076, "b": 8.499, "c": 4.702}, "sites": [["Li", "4a", 0, 0, 0], ["Ta", "4c", 0.0564, 0.25, 0.4431], ["O", "4c", 0.3917, 0.25, 0.6924], ["O", "8d", 0.2022, 0.6023, 0.7068]], "relaxed_in": "r²SCAN", "starting_structure": "a calculated one from the Materials Project"}, "values": {"net_doping_per_cm3": [1e+18, 1e+19, 1e+20, 1e+21], "seebeck_coefficient_microvolt_per_K": {"300 K": [-510, -313, -136, -36], "600 K": [-600, -403, -212, -70], "900 K": [-655, -457, -263, -102]}, "seebeck_coefficient_with_scattering_by_density_of_states_microvolt_per_K": {"300 K": [-464, -269, -98, -15], "600 K": [-550, -353, -166, -32], "900 K": [-600, -402, -210, -50]}, "seebeck_coefficient_by_axis_microvolt_per_K": {"a": {"300 K": [-515, -319, -141, -41], "600 K": [-610, -412, -222, -81], "900 K": [-670, -472, -279, -122]}, "b": {"300 K": [-506, -310, -132, -31], "600 K": [-593, -396, -205, -60], "900 K": [-643, -445, -251, -84]}, "c": {"300 K": [-511, -314, -136, -36], "600 K": [-602, -405, -214, -71], "900 K": [-657, -459, -265, -101]}}, "conductivity_over_relaxation_time_1e18_per_ohm_m_s": {"300 K": [0.025, 0.25, 2.4, 20], "600 K": [0.023, 0.23, 2.3, 20], "900 K": [0.022, 0.22, 2.2, 19]}, "conductivity_over_relaxation_time_by_axis_1e18_per_ohm_m_s": {"a": {"300 K": [0.02, 0.2, 2.0, 19], "600 K": [0.02, 0.2, 2.0, 19], "900 K": [0.019, 0.2, 1.9, 19]}, "b": {"300 K": [0.034, 0.33, 3.2, 23], "600 K": [0.031, 0.3, 2.9, 22], "900 K": [0.028, 0.27, 2.7, 21]}, "c": {"300 K": [0.021, 0.21, 2.1, 18], "600 K": [0.02, 0.2, 2.0, 17], "900 K": [0.019, 0.19, 1.9, 16]}}, "fermi_level_above_the_conduction_band_bottom_eV": {"300 K": [-0.09, -0.03, 0.06, 0.29], "600 K": [-0.23, -0.11, 0.02, 0.28], "900 K": [-0.4, -0.22, -0.03, 0.26]}, "conductivity_mass_in_electron_masses": {"300 K": [1.1, 1.1, 1.2, 1.4], "600 K": [1.2, 1.2, 1.2, 1.4], "900 K": [1.3, 1.3, 1.3, 1.5]}, "seebeck_mass_in_electron_masses": {"300 K": [1.1, 1.1, 1.1, 1.2], "600 K": [1.1, 1.1, 1.2, 1.2], "900 K": [1.2, 1.2, 1.2, 1.2]}, "highest_power_factor_over_relaxation_time_1e10_W_per_m_K2_s": {"300 K": 4.4, "600 K": 12, "900 K": 21}, "doping_at_that_power_factor_per_cm3": {"300 K": 1e+20, "600 K": 3e+20, "900 K": 5e+20}, "seebeck_coefficient_at_that_power_factor_microvolt_per_K": {"300 K": -133, "600 K": -138, "900 K": -140}, "gap_of_these_bands_eV": 3.18}, "ground_state": {"method": "r²SCAN", "program": "dft", "energy_above_hull_meV_per_atom": 111, "magnetic_order": "none"}, "notes_on_the_results": {"notes": ["The bands have a gap of 3.18 eV, against a gap of 3.18 eV without spin–orbit coupling.", "Within 0.3 eV of their bottom, the conduction bands have minima at Γ (one valley).", "The sums count the calculated bands' states within 1.2 eV of the band edges, with BoltzTraP2's limit on the Fermi function's argument (fd._FD_XMAX) set to 60. For the second set, our script finds the mean squared velocity at each energy in bins of 0.005 meV, on up to eight randomly shifted k-meshes.", "BoltzTraP2 interpolated the bands from 324 k-points that symmetry leaves distinct, and misses further points near the edges by about 1 meV. The crystal's lattice planes lie up to 8.5 Å apart, so each k-point near a band edge was put on a line of 12 across the zone, at right angles to those planes. As a check, the sums were repeated with lines of half as many, and with a Fourier series that is smoother from one line to the next, each time with other random shifts. That changes the given tables of Seebeck coefficients and conductivities by 2% or less, with a coefficient's size taken as at least 86 μV/K and at most 500.", "The remaining notes are on the crystal's structure and ground state.", "The crystal lies 111 meV per atom above another structure of this formula, a measured one (COD 2101846) in space group R3c."]}, "run_times": {"this_property": ["r²SCAN+SOC single point with band energies, 3 runs (20 atoms, 48 k-points): from 15 s (bands at 50 k-points) to 3.3 min (bands at 212 k-points) on 16 vCPUs, summing to 4.0 min.", "BoltzTraP2, band interpolation and Boltzmann transport, 3 runs (20 atoms, 14 bands): from 49 s (171 irreducible k-points) to 62 s (324 irreducible k-points) on 4 vCPUs (AMD EPYC), summing to 2.8 min.", "BoltzTraP2, band interpolation and search for valleys (20 atoms, 14 bands, 118 irreducible k-points): 2 s on 4 vCPUs (AMD EPYC).", "Together these used 74 vCPU-minutes."]}}